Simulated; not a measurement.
{"formula": "Ga2Te5", "space_group": "Cmc2_1", "property": "phonon spectrum", "method": {"name": "harmonic phonons by finite displacements in r²SCAN+rVV10", "program": "The DFT code for the forces and phonopy 4.13 for the interpolation, with our own scripts for the force constants and sums", "known_error": "In our tests of r²SCAN on insulators without moments, the highest optical frequency at Γ, without any longitudinal shift, was typically 1.3% from the measured one (91 crystals) and the entropy at 298 K 1.2% (62), with nine in ten within about 6 and 4%, but one soft polar mode was 30% too low."}, "notes": ["The force constants are from frozen waves at 6 distinct wavevectors, on a superlattice that is at least 8 Å across.", "The LO–TO splitting is from Born charges and ε∞ found by perturbation theory with r²SCAN.", "The optical frequencies at Γ are without the shift of the longitudinal modes.", "The sums over the modes are given whether or not the crystal survives to each temperature, and leave out anharmonicity and thermal expansion.", "An instability between the calculated wavevectors could be missed, as could a weak one to a uniform strain.", "The Debye temperature is that of a Debye spectrum with the same mean frequency, and can lie far from the usual one, which rests on the sound waves.", "The dispersion's lines are in the reciprocal axes of the conventional cell, and run from Γ up to the wave that doubles the primitive cell. A point with * is interpolated, which is least sure for the lowest branches, and can make a real mode imaginary. At ζ = 0 the longitudinal modes have their shift for that direction. On a superlattice under 10 Å across, a low mode with * can be off by half or more, as one was in our test of HfVGe.", "Wavevectors q are in the reciprocal axes of the conventional cell. After ≡ comes the shortest equivalent one.", "The values leave out spin–orbit coupling.", "The remaining notes are on the crystal's structure and ground state.", "Without spin–orbit coupling, a narrow gap in r²SCAN+rVV10 of a compound of Sb, Te, Hg or Tl can be too wide as well as too narrow."], "caution": "Some of these results are doubtful; see the notes after them.", "values": {"has_imaginary_modes": false, "highest_frequency_cm-1": 251, "optical_frequencies_at_gamma_cm-1": [17, 21, 35, 44, 45, 46, 46, 49, 52, 53, 67, 67, 72, 83, 84, 89, 90, 99, 102, 115, 116, 118, 120, 137, 137, 144, 149, 160, 160, 165, 165, 168, 168, 204, 208, 233, 233, 250, 250], "highest_longitudinal_frequency_at_gamma_cm-1": 251, "frequencies_at_zone_boundary_cm-1": {"q = (0, 0, 1/2)": [12, 12, 15, 15, 25, 25, 45, 45, 45, 45, 51, 51, 63, 63, 68, 68, 83, 83, 90, 90, 101, 101, 116, 116, 119, 119, 137, 137, 149, 149, 160, 160, 165, 165, 168, 168, 207, 207, 233, 233, 250, 250], "q = (1, 0, 1/2) ≡ (0, 1, 1/2)": [22, 22, 31, 31, 36, 36, 36, 36, 41, 41, 56, 56, 64, 64, 68, 68, 77, 77, 100, 100, 101, 101, 113, 113, 117, 117, 138, 138, 151, 151, 160, 160, 165, 165, 169, 169, 205, 205, 239, 239, 250, 250], "q = (1, 0, 0) ≡ (0, 1, 0)": [26, 29, 31, 31, 32, 34, 35, 38, 40, 40, 54, 55, 57, 68, 68, 73, 76, 76, 98, 99, 100, 102, 112, 114, 116, 118, 137, 138, 146, 155, 160, 160, 165, 165, 169, 169, 202, 208, 237, 240, 250, 251], "q = (1/2, 1/2, 0)": [42, 42, 52, 52, 54, 56, 57, 58, 60, 61, 71, 72, 75, 76, 81, 83, 86, 88, 97, 97, 105, 106, 107, 108, 124, 126, 129, 130, 133, 133, 155, 156, 159, 159, 197, 197, 198, 198, 230, 230, 232, 233], "q = (1/2, 1/2, 1/2)": [42, 42, 52, 52, 55, 55, 59, 59, 60, 60, 71, 71, 76, 76, 82, 82, 88, 88, 98, 98, 104, 104, 108, 108, 125, 125, 130, 130, 133, 133, 156, 156, 159, 159, 197, 197, 198, 198, 230, 230, 233, 233]}, "dispersion_cm-1": {"(ζ, 0, 0)": {"ζ = 0": [0, 0, 0, 17, 21, 35, 44, 45, 46, 47, 49, 52, 67, 67, 72, 83, 84, 89, 90, 99, 102, 107, 115, 116, 118, 120, 137, 137, 144, 149, 160, 161, 165, 168, 168, 181, 204, 208, 233, 233, 250, 250], "ζ = 1/2*": [41, 42, 50, 51, 54, 56, 59, 60, 61, 62, 71, 72, 75, 76, 80, 82, 86, 88, 98, 98, 105, 105, 107, 107, 125, 126, 129, 130, 133, 133, 155, 156, 159, 159, 197, 197, 198, 198, 230, 230, 232, 233], "ζ = 1": [26, 29, 31, 31, 32, 34, 35, 38, 40, 40, 54, 55, 57, 68, 68, 73, 76, 76, 98, 99, 100, 102, 112, 114, 116, 118, 137, 138, 146, 155, 160, 160, 165, 165, 169, 169, 202, 208, 237, 240, 250, 251]}, "(0, ζ, 0)": {"ζ = 0": [0, 0, 0, 17, 21, 35, 44, 45, 46, 47, 49, 52, 53, 67, 67, 72, 83, 84, 89, 92, 99, 102, 116, 116, 118, 122, 137, 137, 144, 154, 160, 161, 165, 165, 168, 168, 204, 208, 233, 243, 250, 250], "ζ = 1/2*": [15, 18, 23, 23, 30, 34, 40, 41, 43, 44, 53, 54, 55, 68, 68, 73, 79, 80, 95, 96, 99, 102, 114, 117, 117, 120, 137, 138, 145, 155, 160, 160, 165, 165, 168, 168, 203, 208, 235, 242, 250, 251], "ζ = 1": [26, 29, 31, 31, 32, 34, 35, 38, 40, 40, 54, 55, 57, 68, 68, 73, 76, 76, 98, 99, 100, 102, 112, 114, 116, 118, 137, 138, 146, 155, 160, 160, 165, 165, 169, 169, 202, 208, 237, 240, 250, 251]}, "(0, 0, ζ)": {"ζ = 0": [0, 0, 0, 17, 21, 35, 44, 45, 46, 47, 49, 52, 53, 67, 67, 72, 83, 84, 89, 90, 99, 102, 115, 117, 118, 120, 137, 137, 149, 149, 160, 161, 165, 165, 168, 168, 207, 208, 233, 233, 250, 251], "ζ = 1/4*": [7, 8, 13, 16, 20, 33, 44, 45, 46, 46, 50, 51, 56, 66, 67, 70, 83, 84, 89, 90, 100, 102, 116, 117, 118, 119, 137, 137, 149, 149, 160, 161, 165, 165, 168, 168, 207, 208, 233, 233, 250, 250], "ζ = 1/2": [12, 12, 15, 15, 25, 25, 45, 45, 45, 45, 51, 51, 63, 63, 68, 68, 83, 83, 90, 90, 101, 101, 116, 116, 119, 119, 137, 137, 149, 149, 160, 160, 165, 165, 168, 168, 207, 207, 233, 233, 250, 250]}}, "density_of_states": {"bin_width_cm-1": 20, "percent_of_modes": [1, 7, 16, 11, 13, 12, 10, 7, 6, 5, 4, 7, 3]}, "mean_frequency_cm-1": 115, "mean_frequency_by_element_cm-1": {"Ga": 157, "Te": 98}, "debye_temperature_of_the_mean_frequency_K": 221, "widest_gap_cm-1": 18, "branch_groups": [{"branches": 38, "range_cm-1": [0, 208], "kinetic_energy_percent": {"Te": 76, "Ga": 24}}, {"branches": 4, "range_cm-1": [226, 251], "kinetic_energy_percent": {"Ga": 74, "Te": 26}}], "zero_point_energy_meV_per_atom": 21.4, "vibrational_free_energy_meV_per_atom": {"50 K": 20, "100 K": 12, "200 K": -16, "298 K": -57, "600 K": -224, "1000 K": -507}, "vibrational_entropy_J_per_K_mol_atoms": {"50 K": 8.4, "100 K": 19.6, "200 K": 34.6, "298 K": 44.1, "600 K": 61.2, "1000 K": 73.9}, "isochoric_heat_capacity_J_per_K_mol_atoms": {"50 K": 12.3, "100 K": 19.5, "200 K": 23.3, "298 K": 24.2, "600 K": 24.7, "1000 K": 24.9}, "isochoric_specific_heat_at_298_K_J_per_g_K": 0.217, "mean_on_site_force_constant_N_per_m": {"Ga": 121, "Te": 90}, "rms_displacement_along_one_axis_at_298_K_Å": {"Ga": 0.133, "Te": 0.128}, "rms_displacement_along_one_axis_at_0_K_Å": {"Ga": 0.048, "Te": 0.043}, "rms_displacement_by_axis_at_298_K_Å": {"Ga": {"a": 0.121, "b": 0.142, "c": 0.137}, "Te": {"a": 0.115, "b": 0.136, "c": 0.131}}}, "structure": {"cell": {"a": 4.163, "b": 16.073, "c": 13.551}, "sites": [["Ga", "4a", 0, 0.0042, 0], ["Ga", "4a", 0, 0.3868, 0.343], ["Te", "4a", 0, 0.014, 0.802], ["Te", "4a", 0, 0.1442, 0.5707], ["Te", "4a", 0, 0.239, 0.2692], ["Te", "4a", 0, 0.3083, 0.9193], ["Te", "4a", 0, 0.3969, 0.5416]], "relaxed_in": "r²SCAN+rVV10", "starting_structure": "a guess, made by putting other elements into another crystal's structure, and relaxing or resizing it with learned potentials"}, "ground_state": {"method": "r²SCAN+rVV10", "program": "dft", "energy_above_hull_meV_per_atom": 8, "magnetic_order": "none"}, "notes_on_the_results": {"notes": ["The zone's boundary is listed only where a wave doubles the cell. The softest mode there has 81% of its kinetic energy on Te and 19% on Ga, and moves the atoms mostly along a.", "The displacements are rough, since they rest on long waves that slide layers, chains or molecules past one another.", "The remaining notes are on the crystal's structure and ground state.", "The crystal lies 8 meV per atom above another structure of this formula, one from the Materials Project in space group I4/m."]}, "run_times": {"this_property": ["r²SCAN+rVV10 single point, 113 runs: from 13 s (14 atoms, 64 k-points) to 97 s (28 atoms, 32 k-points) on 16 vCPUs, summing to 88 min.", "r²SCAN DFPT permittivity and Born charges with their ground state (14 atoms, 81 k-points, 144-point k-mesh for the density and further k-points of its own for the field's response): 1.8 min on 16 vCPUs (AMD EPYC).", "phonopy, phonon spectrum and thermal properties from given force constants (14 atoms): 5 s on 4 vCPUs (Intel Xeon).", "phonopy, phonon density of states from given force constants (14 atoms): 3 s on 4 vCPUs (Intel Xeon).", "phonopy, phonon dispersion from given force constants (14 atoms): 3 s on 4 vCPUs (Intel Xeon).", "Together these used 24 vCPU-hours."]}}